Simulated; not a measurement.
{"formula": "ScSn2", "space_group": "I4_1/amd", "property": "phonon-limited electrical resistivity", "method": {"name": "Harmonic phonons and their coupling to the electrons by linear response in PBEsol, with spin–orbit coupling, and then the Boltzmann equation, whose result our own script scales to the converged plasma energy", "program": "dft", "known_error": "In our tests on 16 heavy metals it gave 0.6 to 1.3 times the measured resistivities, and typically 0.85 times."}, "notes": ["The mesh of phonons stands for a supercell 13 Å wide. The electrons' smearing of 0.4 eV, with which the phonons were calculated, can hide a weak charge-density wave. For the sums over the Fermi surface, the phonons and their coupling were interpolated onto a much denser mesh.", "The resistivity that is given without an axis is the inverse of the conductivity's mean over directions, the mean free path is a mean too, and the plasma energy a root mean square.", "In our tests on 19 superconductors, which were without spin–orbit coupling, λ in PBEsol missed the value inferred from experiment by a factor of 1.4 on average.", "It's in PBEsol since we don't run r²SCAN's linear response with spin–orbit coupling."], "caution": "Some of these results are doubtful; see the notes after them.", "structure": {"origin_choice": 2, "cell": {"a": 4.241, "c": 31.395}, "sites": [["Sc", "8e", 0, 0.25, 0.0491], ["Sn", "4a", 0, 0.75, 0.125], ["Sn", "4b", 0, 0.25, 0.375], ["Sn", "8e", 0, 0.25, 0.2174]], "relaxed_in": "r²SCAN", "starting_structure": "a measured one from the Crystallography Open Database"}, "values": {"resistivity_300K_microohm_cm": 29, "resistivity_by_axis_300K_microohm_cm": {"a": 23, "c": 64}, "resistivity_rise_300K_percent_per_K": 0.35, "resistivity_77K_microohm_cm": 5.1, "resistivity_of_8nm_wire_along_best_of_three_axes_300K_microohm_cm": 38, "current_weighted_mean_free_path_300K_nm": 6.7, "drude_lifetime_300K_fs": 9.9, "electronic_thermal_conductivity_by_wiedemann_franz_300K_W_per_m_K": 25, "plasma_energy_eV": 4.1, "plasma_energy_by_axis_eV": {"a": 4.7, "c": 2.7}, "root_mean_square_fermi_speed_1e6_m_per_s": 0.55, "states_of_both_spins_at_fermi_level_per_eV_per_atom": 0.49, "electron_phonon_coupling_lambda": 0.4, "transport_electron_phonon_coupling": 0.41, "phonon_energy_below_which_half_of_the_transport_coupling_lies_meV": 14, "phonon_energy_below_which_half_of_the_resistivity_at_77K_lies_meV": 10}, "ground_state": {"method": "r²SCAN", "program": "dft", "energy_above_hull_meV_per_atom": 0, "magnetic_order": "none"}, "notes_on_the_results": {"notes": ["The values aren't for the structure given, but for the one to which it relaxes again in PBEsol without spin–orbit coupling, where its volume is 3.2% smaller.", "In μΩ cm, the resistivity is 1207 times the transport coupling, λ_tr, over the square of the plasma energy in eV, times 0.97 for how fully 300 K excites the phonons, and times 1.04 for the rest: the current favours the states that scatter least, and the bands change within kT of the Fermi level. The rise with temperature and the value at 77 K are by Ziman's formula, which at 77 K lay 10 to 80% above the full Boltzmann equation in our tests.", "The wire is a square one along a, the best of three directions at right angles, whose walls scatter every electron diffusely. Wires in other directions may differ: in our two tests on cubic metals, they gave up to 7% more in NiAl, and about twice as much in ReO₃.", "The mean free path isn't scaled to the converged plasma energy, and its convergence with the mesh for the Fermi surface wasn't checked. With an eighth of the points on the mesh for the Fermi surface, the resistivity comes out within 1%, and the wire's differs by under 1%. The full mesh's density of states is within 3% of the converged one. The phonons' own mesh wasn't refined. The phonons were calculated directly at none of the wavevectors that would double the primitive cell, so an instability there could be missed."]}, "run_times": {"this_property": ["PBEsol single point, 2 runs (12 atoms): 9 s (324 k-points) and 11 s (49 k-points) on 4 vCPUs (Intel Xeon).", "PBEsol relaxation (12 atoms, 243 k-points, 5 steps): 18 s on 4 vCPUs (Intel Xeon 6975P-C).", "PBEsol+SOC DFPT electron–phonon coupling with its ground state, Boltzmann resistivity and Eliashberg equations (12 atoms, 243 k-points, 9-point q-mesh, 4,608-point fine k- and q-mesh): 74 min on 60 vCPUs (AMD EPYC).", "Together these used 74 vCPU-hours."]}}